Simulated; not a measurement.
{"formula": "SrLaMnSnO6", "space_group": "P1", "property": "electronic permittivity and Born charges", "method": {"name": "HSE06 perturbation theory, with the ions held, on the structure from r²SCAN+U (U = 1.7 eV on Mn), in its magnetic order", "program": "dft", "known_error": "In our tests of HSE06 on 15 magnetic insulators, beside four in which it gave no value or didn't finish, the electronic permittivity was typically 6% from the measured one, and no crystal's mean error was much over 10%, except in two compounds of Eu, whose values were 20 and 51% too high."}, "notes": ["The indices and the reflectance, at normal incidence, hold well below the gap and above the vibrations, and the polarisability is by Clausius and Mossotti's relation. A single permittivity is a mean over directions, and the single index and the reflectance follow from the mean electronic permittivity. The principal indices are listed lowest first, and the birefringence is their spread.", "Tensors have x along a and y in the plane of a and b, and a Born tensor is that of the atom at its site's listed position, with a row for each direction of the field. An element's sites are numbered in the structure's order.", "The structure's stability wasn't tested in HSE06.", "The values leave out spin–orbit coupling.", "The remaining notes are on the crystal's structure and ground state.", "In our tests on oxides, the gap in r²SCAN with a U missed measured ones by 0.5 eV on average, and was about as often too wide as too narrow.", "r²SCAN+U can choose the wrong magnetic order, or give one to a crystal that really has none.", "With a U, an order of the d orbitals can distort a crystal far more than it really does."], "caution": "Some of these results are doubtful; see the notes after them.", "values": {"electronic_permittivity": 4.45, "refractive_index": 2.11, "principal_refractive_indices": [2.056, 2.132, 2.137], "birefringence": 0.082, "reflectance_below_the_gap": 0.127, "electronic_polarisability_Å3_per_formula_unit": 16.4, "electronic_permittivity_tensor": [[4.41, -0.16, -0.06], [-0.16, 4.4, -0.06], [-0.06, -0.06, 4.52]], "born_charges_e": [{"site": "Sr1", "mean": 2.52, "tensor": [[2.57, -0.1, -0.02], [-0.07, 2.5, -0.04], [-0.04, -0.05, 2.48]]}, {"site": "Sr2", "mean": 2.53, "tensor": [[2.63, 0.11, -0.01], [0.06, 2.5, -0.02], [-0.03, 0.03, 2.44]]}, {"site": "La1", "mean": 4.18, "tensor": [[4.23, -0.25, -0.02], [-0.29, 4.18, -0.14], [-0.07, -0.14, 4.13]]}, {"site": "La2", "mean": 4.2, "tensor": [[4.38, 0.25, -0.08], [0.28, 4.14, -0.09], [-0.11, 0.08, 4.07]]}, {"site": "Mn1", "mean": 3.49, "tensor": [[3.56, -0.32, 0.09], [-0.45, 3.12, -0.32], [-0.25, -0.16, 3.78]]}, {"site": "Mn2", "mean": 3.52, "tensor": [[3.17, -0.54, 0.12], [-0.42, 3.58, -0.08], [-0.25, 0.04, 3.81]]}, {"site": "Sn1", "mean": 4.49, "tensor": [[4.25, -0.58, -0.31], [-0.32, 4.43, 0.09], [0.22, -0.19, 4.77]]}, {"site": "Sn2", "mean": 4.49, "tensor": [[4.35, -0.27, -0.29], [-0.49, 4.37, 0.23], [0.26, 0.06, 4.76]]}, {"site": "O1", "mean": -2.49, "tensor": [[-2.42, 0.07, 0.11], [0.07, -1.63, 0.03], [0.18, -0.01, -3.43]]}, {"site": "O2", "mean": -2.42, "tensor": [[-2.36, -0.26, -0.03], [-0.23, -2.69, 0.38], [-0.16, 0.36, -2.21]]}, {"site": "O3", "mean": -2.41, "tensor": [[-2.53, -0.12, 0.27], [-0.25, -2.5, -0.26], [0.21, -0.28, -2.19]]}, {"site": "O4", "mean": -2.44, "tensor": [[-2.77, 0.74, 0.13], [0.75, -2.71, 0.2], [0.15, 0.18, -1.85]]}, {"site": "O5", "mean": -2.47, "tensor": [[-2.72, 0.79, -0.3], [0.72, -2.85, 0], [-0.34, 0.02, -1.85]]}, {"site": "O6", "mean": -2.45, "tensor": [[-1.78, -0.18, 0.08], [-0.21, -2.02, -0.18], [0.12, -0.12, -3.54]]}, {"site": "O7", "mean": -2.49, "tensor": [[-2.43, -0.18, 0.16], [-0.21, -1.59, -0.08], [0.2, -0.07, -3.45]]}, {"site": "O8", "mean": -2.46, "tensor": [[-2.53, 0.65, 0.06], [0.71, -3.06, 0.43], [0.09, 0.36, -1.8]]}, {"site": "O9", "mean": -2.49, "tensor": [[-2.8, 0.65, -0.26], [0.76, -2.84, -0.2], [-0.31, -0.18, -1.84]]}, {"site": "O10", "mean": -2.39, "tensor": [[-2.52, -0.2, -0.19], [-0.25, -2.38, 0.24], [-0.31, 0.21, -2.28]]}, {"site": "O11", "mean": -2.41, "tensor": [[-2.52, -0.25, 0.39], [-0.18, -2.45, -0.15], [0.29, -0.17, -2.26]]}, {"site": "O12", "mean": -2.47, "tensor": [[-1.76, -0.01, 0.1], [0.02, -2.11, -0.04], [0.15, 0.03, -3.53]]}]}, "structure": {"cell": {"a": 5.713, "b": 5.761, "c": 7.825, "alpha": 89.38, "beta": 89.6, "gamma": 86.27}, "sites": [["Sr", "1a", 0, 0, 0], ["Sr", "1a", 0.4937, 0.5571, 0.5018], ["La", "1a", 0.007, 0.0736, 0.5006], ["La", "1a", 0.5118, 0.4932, 0.0029], ["Mn", "1a", 0.0031, 0.5335, 0.2507], ["Mn", "1a", 0.5003, 0.0294, 0.752], ["Sn", "1a", 0.5024, 0.0269, 0.2519], ["Sn", "1a", 0.9996, 0.536, 0.7509], ["O", "1a", 0.0853, 0.547, 0.0091], ["O", "1a", 0.1976, 0.8096, 0.7095], ["O", "1a", 0.2226, 0.8342, 0.2926], ["O", "1a", 0.2753, 0.3218, 0.289], ["O", "1a", 0.284, 0.2998, 0.7089], ["O", "1a", 0.4324, 0.0579, 0.9928], ["O", "1a", 0.5854, 0.0141, 0.5105], ["O", "1a", 0.7011, 0.7521, 0.7968], ["O", "1a", 0.7178, 0.7298, 0.2085], ["O", "1a", 0.7686, 0.2383, 0.2153], ["O", "1a", 0.7869, 0.2708, 0.7899], ["O", "1a", 0.9311, 0.5114, 0.4916]], "relaxed_in": "r²SCAN+U (U = 1.7 eV on Mn)", "starting_structure": "a calculated one from the Alexandria database"}, "ground_state": {"method": "r²SCAN+U", "program": "dft", "energy_above_hull_meV_per_atom": 33, "magnetic_order": "ferromagnetic"}, "notes_on_the_results": {"notes": ["Where the gap without exact exchange is narrow or closed, as it is here, HSE06's electronic permittivity can be far off.", "The remaining notes are on the crystal's structure and ground state.", "The crystal's relaxation began in space group Pc with 20 atoms in the primitive cell, and didn't keep that symmetry.", "The gap depends on the magnetic order: on the k-points of the final runs in r²SCAN+U, an order with opposed spins at +3.6 meV per Mn has a gap about 0.6 eV wider than the given order's."]}, "run_times": {"this_property": ["HSE06 single point (20 atoms, 36 k-points, spin-polarised): 10 min on 16 vCPUs (AMD EPYC).", "HSE06 DFPT permittivity and Born charges with their ground state (20 atoms, 36 k-points, further k-points of its own for the field's response, spin-polarised): 11 min on 32 vCPUs (AMD EPYC).", "Together these used 8.7 vCPU-hours."]}}